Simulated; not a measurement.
{"formula": "Cu2V2O7", "space_group": "Fdd2", "property": "surface energy and band edges", "of": {"face": "(0 1 0)", "termination": "O, with CuO at 0.40 Å beneath it as cut"}, "method": {"name": "r²SCAN on a slab, with HSE06 for the band edges that are marked so", "program": "dft", "known_error": "Magnets with a gap are untested, and on ten faces of other crystals ionisation energies were on average 0.8 eV too low in r²SCAN and 0.4 eV off in HSE06, and up to 1.7 and 1.1 too low."}, "notes": ["The slab was started in the crystal's magnetic order, and no other was tried at the face.", "The band edges are the crystal's own, and leave out the face's states in the gap.", "The moments are sizes, for each element's outermost atoms, however deep those lie. Each is within a sphere whose radius is about 0.4 of its atom's shortest bond, so a change in that bond at the face changes the value by that alone.", "The cut breaks 7.3 Cu–O (1.95 Å) bonds per nm², besides 7.3 Cu–O (2.55 Å) contacts, for the two new faces together.", "The slab's atoms weren't shaken in DFT, so any distortion that orders the orbitals at the face may have been missed. In our tests with a U on six faces whose ions have a choice of orbitals, shaking lowered two surface energies, by 12 and 23%.", "The slab is bare and stoichiometric. A learned potential (PET-OMat) chose its cut and starting positions, from which r²SCAN relaxed it, with its middle held. A reconstruction may have been missed.", "The remaining notes are on the crystal's structure and ground state.", "A real form can lie above another if it is made at high pressure or temperature. DFT can also misrank two forms, as r²SCAN puts rutile above anatase, and hcp Co above bcc.", "r²SCAN can choose the wrong magnetic order, or give one to a crystal that really has none."], "caution": "The crystal's structure or ground state is in some doubt; see the notes after the results.", "structure": {"cell": {"a": 8.594, "b": 20.524, "c": 6.371}, "sites": [["Cu", "16b", 0.1184, 0.0851, 0], ["V", "16b", 0.0958, 0.3002, 0.7309], ["O", "8a", 0, 0, 0.3985], ["O", "16b", 0.0562, 0.248, 0.2713], ["O", "16b", 0.0586, 0.3563, 0.5279], ["O", "16b", 0.0987, 0.0883, 0.7036]], "relaxed_in": "r²SCAN", "starting_structure": "a measured one from the Crystallography Open Database", "slab": {"atoms": 66, "thickness_A": 30.8, "surface_cell": {"a": 5.35, "b": 5.35, "gamma": 106.9}}}, "values": {"surface_energy_J_per_m2": 0.52, "ionisation_energy_eV": 6.99, "electron_affinity_eV": 5.6, "ionisation_energy_hse06_eV": 7.97, "electron_affinity_hse06_eV": 4.52, "gap_at_face_eV": 0.83, "empty_surface_states_below_conduction_bottom_eV": 0.55, "tensile_surface_stress_averaged_over_directions_N_per_m": 0.8, "outer_atoms_move_out_from_slab_middle_A": {"O": -0.05}, "moment_within_spheres_of_topmost_atoms_μB": {"Cu": 0.59}, "their_moment_within_spheres_in_the_crystal_μB": {"Cu": 0.65}}, "ground_state": {"method": "r²SCAN", "program": "dft", "energy_above_hull_meV_per_atom": 8, "magnetic_order": "antiferromagnetic"}, "notes_on_the_results": {"notes": ["The remaining notes are on the crystal's structure and ground state.", "The crystal lies 8 meV per atom above another structure of this formula, a measured one (COD 9009357) in space group C2/c.", "Without a U, the gap in r²SCAN of a compound with moments on an open d shell can be several times too narrow."]}, "run_times": {"this_property": ["The learned potential PET-OMat, first guess at the structure, which DFT may not use (22 atoms): 12 s on 4 vCPUs (Intel Xeon).", "The learned potential PET-OMat, screening and relaxations of candidate slabs, 3 runs (at most 96 atoms): from 1.8 min (1 face) to 7.9 min (12 faces) on 16 vCPUs (AMD EPYC), summing to 12 min.", "r²SCAN relaxation in a fixed cell, 5 runs (spin-polarised, cell with vacuum): from 48 s (44 atoms, 9 k-points, 6 steps) to 5.2 min (110 atoms, 6 k-points, 8 steps) on 16 vCPUs (AMD EPYC), summing to 12 min.", "r²SCAN single point, 10 runs (spin-polarised): from 15 s (22 atoms, 48 k-points) to 3.4 min (66 atoms, 36 k-points, cell with vacuum) on 16 vCPUs, summing to 13 min.", "r²SCAN single point with band energies, 2 runs (spin-polarised, cell with vacuum): 5.5 min (110 atoms, 8 k-points, bands at 17 k-points) and 5.5 min (66 atoms, 36 k-points, bands at 38 k-points) on 16 vCPUs (AMD EPYC).", "r²SCAN single point with band energies (22 atoms, 32 k-points, bands at 1 k-point, spin-polarised): 32 s on 4 vCPUs (AMD EPYC).", "HSE06 single point with band energies (22 atoms, 32 k-points, bands at 4 k-points, spin-polarised): 2.1 min on 16 vCPUs (AMD EPYC).", "HSE06 single point (66 atoms, 4 k-points, spin-polarised, cell with vacuum): 59 min on 32 vCPUs (AMD EPYC).", "HSE06 single point (44 atoms, 9 k-points, spin-polarised, cell with vacuum): 24 min on 16 vCPUs (AMD EPYC).", "Together these used 51 vCPU-hours.", "These runs were for 3 cuts of its faces together."]}}